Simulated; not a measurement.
{"formula": "CaPd5Au7", "space_group": "Imm2", "property": "orbital make-up of the electronic states", "method": {"name": "r²SCAN, with Löwdin's projections of the states", "program": "our DFT code", "known_error": "In our tests on 61 crystals, our DFT code and VASP agreed within 0.05 eV on a centre and 1 point on a share nine times in ten, but another choice of orbitals often changes a share by 10 to 60% of itself, and typically moves a centre by 0.1 eV, or by 0.3 for an early metal's d and 0.7 for a metal's p."}, "notes": ["Our DFT code projects the states on free atoms' orbitals, made orthogonal by Löwdin's method, and our own script averages over energy, so counts and shares are approximate.", "A shell's centre is the mean energy of the middle 80% of its filled states, over all its element's atoms, and its marks are the means around their 10% and 90% points. Its count includes its share of the bonds, so a formally empty shell has one too.", "Energies are from the Fermi level, and states are counted down to −12 eV. A shell may have gaps between its marks, so its centre is a mean and needn't be a level. Weight in a distant band can pull a mark far out, and the centre too.", "Densities of states are of both spins, and are converged to about 5%, except beside narrow peaks and in dips. Those at the Fermi level are averaged over about 0.1 eV, so beside a steep edge they take in its tail.", "The rest of the states lies in shells that aren't named, such as most elements' outer s, or in no orbital, as between the atoms. Most metals' empty p shells aren't projected on, so their neighbours' counts and shares take in part of that weight.", "The empty d shell of Ca is projected on for the shares, and not for the counts.", "The d shell of Ca is wide enough to take in part of the neighbours' states, so its weight at the Fermi level can be too high.", "These states are calculated without spin–orbit coupling, which would split Au 5d."], "structure": {"cell": {"a": 5.461, "b": 9.243, "c": 9.211}, "sites": [["Ca", "2a", 0, 0, 0], ["Pd", "2b", 0, 0.5, 0.267], ["Pd", "8e", 0.2503, 0.2495, 0.7489], ["Au", "2a", 0, 0, 0.3401], ["Au", "2a", 0, 0, 0.6676], ["Au", "2b", 0, 0.5, 0.7221], ["Au", "4d", 0, 0.2904, 0.4974], ["Au", "4d", 0, 0.3422, 0]], "relaxed_in": "r²SCAN", "starting_structure": "a calculated one from the Alexandria database"}, "values": {"filled_shells": {"Pd 4d": {"electrons_per_atom": 9.4, "centre_eV": -2.41, "lower_mark_eV": -5.0, "upper_mark_eV": -0.7}, "Au 5d": {"electrons_per_atom": 9.8, "centre_eV": -3.98, "lower_mark_eV": -5.6, "upper_mark_eV": -1.8}}, "states_at_the_fermi_level_per_eV_per_atom": 0.42, "mean_states_per_eV_per_atom_in_ranges_from_the_fermi_level": {"−1.5 to 0 eV": 1.12, "−0.3 to 0 eV": 0.5, "0 to 0.3 eV": 0.36, "0 to 1.5 eV": 0.3}, "shares_at_the_fermi_level_percent": {"Pd 4d": 53, "Au 5d": 14, "Ca 3d": 2, "the rest": 30}, "states_at_the_fermi_level_per_eV_per_atom_of_its_element": {"Ca 3d": 0.12, "Pd 4d": 0.57, "Au 5d": 0.11}}, "ground_state": {"method": "r²SCAN", "program": "our DFT code", "energy_above_hull_meV_per_atom": 44, "magnetic_order": "none"}, "notes_on_the_results": {"notes": ["Within 1.5 eV of the Fermi level the density of states, per eV and atom and averaged over about 0.1 eV, is highest (2.09) at the lower end of that range. Within 1.5 eV of the Fermi level it is lowest (0.23) at +1.30 eV."]}, "run_times": {"this_property": ["Our DFT code, r²SCAN single point with density of states, 2 runs (13 atoms, 8×8×8 k-mesh, 14×14×14 k-mesh for the density of states): 3.8 to 4.0 min each on 16 vCPUs (Intel Xeon).", "Of these, the runs added for the analysis of the shells (methods run: r²SCAN) used 63 vCPU-minutes.", "Of these, the runs added for the analysis of the Fermi level (methods run: r²SCAN) used 61 vCPU-minutes.", "A calculation may also rest on runs that weren't added for it."]}}